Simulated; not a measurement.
{"material": "amorphous As₃₁Ge₂₆Ga₁₂Se₃₁", "nominal_atomic_percent": {"As": 31.0, "Ga": 12.0, "Ge": 26.0, "Se": 31.0}, "how_its_cells_were_made": "A learned potential (a NEP) cooled 6 melts of about 100 atoms (starting temperature 1200 K) at 0.7 K/ps, under 0.3 GPa, and another, PET-MAD, annealed them. VASP, in r²SCAN+rVV10 without spin, then relaxed each glass's atoms and volume at 0 K. The melts were cooled under a load, which was chosen to bring six trial glasses near their measured densities. So fast a quench leaves more disorder than a real glass has, and the composition may really crystallise or unmix.", "cell": "Number 5 of 6. One cell's values scatter about the glass's.", "atoms_in_the_cell": {"As": 30, "Ga": 12, "Ge": 25, "Se": 30}, "structure": {"method": "A learned potential's quench, last relaxed in r²SCAN+rVV10 by our DFT code.", "cubic_cell_side_angstrom": 13.478, "positions_angstrom": {"As": [[6.65, 0.1, 1.85], [3.1, 4.48, 2.12], [6.63, 7.96, 13.13], [10.25, 10.49, 12.54], [9.23, 1.68, 13.04], [7.99, 6.71, 2.87], [10.25, 3.51, 11.73], [1.69, 9.43, 0.27], [8.15, 11.69, 12.34], [9.24, 11.1, 8.74], [9.4, 1.35, 4.49], [0.23, 8.11, 9.97], [11.78, 12.43, 12.61], [2.85, 7.93, 1.97], [13.12, 10.36, 1.33], [8.14, 8.63, 6.17], [4.04, 2.22, 1.9], [0.61, 2.0, 10.78], [0.69, 4.33, 2.6], [10.61, 0.22, 0.95], [2.77, 9.06, 4.22], [8.37, 6.28, 6.84], [8.25, 6.51, 11.94], [10.94, 9.96, 10.22], [11.87, 4.28, 6.26], [8.61, 12.23, 1.37], [8.22, 5.11, 4.72], [11.24, 13.33, 10.34], [0.82, 11.05, 3.35], [7.18, 5.56, 9.94]], "Ga": [[3.05, 5.46, 7.98], [10.44, 9.28, 5.37], [7.38, 4.8, 0.3], [1.38, 4.34, 10.68], [3.53, 11.68, 7.44], [5.18, 5.1, 11.16], [8.38, 3.38, 10.09], [12.66, 12.3, 4.69], [6.25, 3.54, 4.38], [3.57, 12.04, 11.24], [10.81, 6.37, 7.27], [4.3, 0.69, 5.69]], "Ge": [[4.32, 10.89, 3.55], [11.39, 2.19, 7.72], [4.17, 4.85, 4.3], [10.51, 12.77, 7.13], [9.55, 7.84, 10.04], [0.15, 1.02, 6.92], [7.69, 9.07, 8.66], [5.21, 9.29, 9.6], [0.53, 4.73, 5.03], [6.49, 0.82, 12.72], [6.58, 8.16, 4.3], [2.4, 9.36, 9.7], [11.73, 2.26, 10.24], [6.39, 9.94, 11.75], [4.35, 7.24, 4.99], [2.64, 12.49, 2.31], [7.58, 2.0, 3.01], [0.81, 6.8, 2.75], [8.87, 3.26, 1.36], [2.5, 0.93, 0.39], [8.11, 0.97, 6.68], [10.24, 3.65, 4.47], [12.36, 8.11, 1.96], [8.82, 12.99, 10.32], [0.51, 7.61, 12.39]], "Se": [[10.96, 4.0, 2.21], [10.27, 11.6, 4.73], [5.95, 5.78, 1.99], [5.66, 3.35, 12.88], [12.94, 12.07, 7.17], [4.77, 6.91, 7.33], [0.34, 1.83, 13.19], [5.26, 11.9, 5.6], [11.68, 8.63, 7.28], [1.54, 5.5, 12.74], [2.73, 0.46, 7.51], [3.74, 0.91, 11.83], [10.91, 5.89, 9.65], [3.66, 3.88, 9.71], [2.83, 1.07, 3.76], [5.87, 2.31, 6.47], [0.69, 7.09, 5.16], [9.05, 3.09, 7.69], [4.5, 7.1, 12.35], [10.69, 7.7, 3.59], [6.34, 9.93, 2.73], [0.77, 5.96, 8.86], [4.69, 10.99, 13.07], [2.56, 3.88, 6.1], [7.14, 1.19, 9.98], [11.74, 7.34, 13.25], [2.16, 9.82, 7.27], [5.12, 11.79, 9.28], [1.38, 11.39, 10.66], [12.95, 1.17, 4.56]]}}, "density": {"method": "The volume that VASP's r²SCAN+rVV10 gave after the learned potential's quench.", "known_error": "It was about 4% under the measured density in 32 chalcogenide glasses and films.", "g_per_cm3": 4.93}, "thermal_conductivity": {"method": "Calculated by the harmonic theory of Allen and Feldman, in r²SCAN+rVV10 without spin, by our plane-wave PAW DFT code. That relaxed the cell's atoms again at its volume, to 0.003 eV/Å, and found its force constants by perturbation theory, at 420 eV and Γ. They were interpolated to 4×4×4 wavevectors. The long-ranged forces of the Born charges are left out in this cell, where the filled and empty levels at that k-point, which may be a defect's, lie within 0.5 eV, and the levels there are smeared by 0.05 eV. A mode's diffusivity sums its couplings to the others by the heat flux, and we gave that sum's delta function a Gaussian's standard deviation of 0.51 meV, which is four spacings of the lower half of the modes. The modes have Bose–Einstein statistics, and the structure is frozen at every temperature. Anharmonicity, the long free paths of sound waves, any electrons' heat and a film's interfaces are left out.", "known_error": "It usually reads low, and it failed its check on changes. For about 35 chalcogenide glasses and films at room temperature, it gave a median of about 0.75 of the measured value, and 0.6 to 1.15 for eight in ten. Most bulk selenides read about 0.7, as did Ge₂Sb₂Te₅, the best-measured film, while one laboratory's films and two Te-rich glasses mostly read high. It followed the changes among bulk Ge–Ga–Se glasses, but among like tellurides it did worse than assuming none. Other temperatures are unchecked, and many such glasses soften or crystallise below 600 K.", "at_300_k_w_per_m_k": 0.216, "along_x_y_and_z_at_300_k_w_per_m_k": [0.212, 0.223, 0.212], "by_temperature_w_per_m_k": {"100 K": 0.188, "150 K": 0.203, "200 K": 0.21, "250 K": 0.214, "300 K": 0.216, "400 K": 0.218, "500 K": 0.219, "600 K": 0.219}}, "run_times": ["r²SCAN+rVV10 relaxation, perturbation theory and Allen–Feldman sums in our DFT code (97 atoms): 2,432 s on 16 vCPUs (AMD EPYC)."]}